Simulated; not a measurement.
{"formula": "Ra2ScPuO6", "space_group": "Fm-3m", "property": "altermagnetism and spin splitting", "method": {"name": "r²SCAN+U (U = 1 eV on Pu)", "program": "dft", "known_error": "Its classing of a given order agreed with a second analysis for all 137 antiferromagnets in our tests, so it is as sure as the calculated order and structure."}, "notes": ["In the calculated order, spins are opposed in half of the Pu–Pu pairs at 6.05 Å and in all at 8.56 Å. The real crystal's pattern can be another.", "The values leave out spin–orbit coupling.", "The remaining notes are on the crystal's structure and ground state.", "Nearly all the compounds of Ra from which the hull is built are copies of like elements' compounds, so a missing competing phase is likelier than usual.", "The moments on plutonium are the spins alone, without the orbital moment, which opposes the spin and is usually as large or larger. The real moments on plutonium, and their order, may be quite different, or they may vanish.", "r²SCAN+U can choose the wrong magnetic order, or give one to a crystal that really has none."], "structure": {"cell": {"a": 8.561}, "sites": [["Ra", "8c", 0.25, 0.25, 0.25], ["Sc", "4a", 0, 0, 0], ["Pu", "4b", 0.5, 0.5, 0.5], ["O", "24e", 0.2491, 0, 0]], "relaxed_in": "r²SCAN+U (U = 1 eV on Pu)", "starting_structure": "a guess, made by putting other elements into another crystal's structure, with its cell estimated from like compounds, by learned potentials and a fit to DFT's volumes"}, "values": {"is_altermagnet": false, "largest_spin_moment_within_a_sphere_μB": 2.77}, "ground_state": {"method": "r²SCAN+U", "program": "dft", "energy_above_hull_meV_per_atom": 0, "magnetic_order": "antiferromagnetic"}, "notes_on_the_results": {"notes": ["It isn't an altermagnet, since a translation takes one spin's atoms to the other's, which makes the two spins' bands the same at every k-point. None of the orders that were searched is one."]}}